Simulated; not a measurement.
{"formula": "SrAg5Ga7", "space_group": "Imm2", "property": "relaxed structure and formation energy", "method": {"name": "r²SCAN", "program": "dft", "known_error": "On alloys and other crystals with few anions or none in our tests, it missed measured formation enthalpies by 0.05 eV per atom and volumes by 1.5% on average. Its competing phases and elements may have used any of our builds. Put on one zero, their energies agreed within 0.13 meV per atom in nine of ten, but about one magnetic run in fifty ended in another state."}, "notes": ["A learned potential took the relaxation's first steps, and DFT finished it. No distortion of lower symmetry was looked for, except any that an order of spins or orbitals brings, so the crystal may be unstable against one.", "The hull is built from a list of measured and predicted phases of these elements, in the same method. Most of those were relaxed by a learned potential and then loosely by DFT, which in a few left the potential's cell as it was.", "In our tests the cohesive energies of 22 transition metals missed by 0.4 eV per atom on average, and a compound carries its elements' errors in proportion.", "The states at the Fermi level are averaged over about 0.1 eV.", "A label such as Ag1 counts that element's sites, in the structure's order.", "The formation energy is relative to fcc Sr (ferromagnetic in r²SCAN, unlike the real metal; the moments lower that metal by about 8 meV per Sr atom), fcc Ag and α-Ga.", "Our list of phases has no other structure of this formula, so none was compared."], "values": {"formation_energy_eV_per_atom": -0.113, "energy_above_hull_meV_per_atom": 79, "cohesive_energy_eV_per_atom": 2.88, "band_gap_eV": 0.0, "states_at_fermi_level_per_eV_per_atom": 0.27, "unenhanced_sommerfeld_coefficient_mJ_per_K2_per_mol_of_atoms": 0.63, "density_g_per_cm3": 7.66, "volume_Å3_per_atom": 18.6, "magnetic_order": "none", "dimensions_of_bonding": 3, "is_polar": true, "nearest_neighbours_Å": {"Ga–Ga": 2.62, "Ag–Ga": 2.68, "Sr–Ga": 3.28}, "neighbours": {"Sr": "10 Ga at 3.28 to 3.56 Å and 10 Ag (2 at 3.40, 4 at 3.50 and 4 at 3.63 Å)", "Ag1": "6 Ga (2 at 2.76, 2 at 2.94 and 2 at 3.13 Å), 4 Ag at 2.81 Å and 2 Sr at 3.40 Å [distorted icosahedron]", "Ag2": "7 Ga at 2.68 to 2.95 Å, 3 Ag (1 at 2.80, 1 at 2.81 and 1 at 2.83 Å) and 2 Sr at 3.50 and 3.63 Å [icosahedron]", "Ga1": "5 Ga (1 at 2.62, 2 at 2.89 and 2 at 3.03 Å), 4 Ag at 2.89 Å and 1 Sr at 3.30 Å", "Ga2": "3 Ga (1 at 2.62 and 2 at 2.96 Å), 6 Ag (4 at 2.92 and 2 at 3.13 Å) and 1 Sr at 3.28 Å", "Ga3": "4 Ag at 2.68 Å, 6 Ga (2 at 2.82, 2 at 3.03 and 2 at 3.05 Å) and 2 Sr at 3.56 Å [distorted icosahedron]", "Ga4": "5 Ag (4 at 2.71 and 1 at 2.76 Å), 5 Ga at 2.89 to 3.09 Å and 2 Sr at 3.48 Å [distorted icosahedron]", "Ga5": "4 Ga (1 at 2.68, 1 at 2.82 and 2 at 3.09 Å), 5 Ag (2 at 2.80, 1 at 2.94 and 2 at 2.95 Å) and 1 Sr at 3.33 Å"}, "lowest_mixture_of_other_formulas": [{"formula": "Ag3Ga", "space_group": "R3", "share_of_atoms": 0.513, "formation_energy_eV_per_atom": -0.014, "structure_is_by_analogy": true}, {"formula": "SrGa4", "space_group": "I4/mmm", "share_of_atoms": 0.385, "formation_energy_eV_per_atom": -0.479, "structure_is_from": "the Materials Project"}, {"formula": "Ga", "share_of_atoms": 0.103}], "energy_above_that_mixture_meV_per_atom": 79}, "structure": {"cell": {"a": 5.626, "b": 9.343, "c": 9.199}, "sites": [["Sr", "2a", 0, 0, 0], ["Ag", "2b", 0, 0.5, 0.2916], ["Ag", "8e", 0.2485, 0.2554, 0.7437], ["Ga", "2a", 0, 0, 0.3587], ["Ga", "2a", 0, 0, 0.6432], ["Ga", "2b", 0, 0.5, 0.7375], ["Ga", "4d", 0, 0.2803, 0.4923], ["Ga", "4d", 0, 0.3565, 0.0067]], "relaxed_in": "r²SCAN", "before_relaxation": {"source": "a calculated one from the Alexandria database", "space_group": "Imm2", "cell": {"a": 5.631, "b": 9.58, "c": 9.294}, "sites": [["Sr", "2a", 0, 0, 0], ["Ag", "2b", 0, 0.5, 0.2901], ["Ag", "8e", 0.2492, 0.2557, 0.7453], ["Ga", "2a", 0, 0, 0.3623], ["Ga", "2a", 0, 0, 0.6464], ["Ga", "2b", 0, 0.5, 0.7264], ["Ga", "4d", 0, 0.2873, 0.4933], ["Ga", "4d", 0, 0.3578, 0.0057]]}}, "notes_on_the_results": {"notes": ["No lower state came from starting with parallel spins."]}, "run_times": {"relaxation_and_ground_state": ["The learned potential PET-MAD, first guess at the structure, which DFT may not use (13 atoms): 15 s on 4 vCPUs (AMD EPYC).", "r²SCAN single point, 2 runs (13 atoms): 17 s (45 k-points, spin-polarised) and 21 s (160 k-points, light settings) on 4 vCPUs (AMD EPYC).", "r²SCAN single point, 3 runs (13 atoms): from 12 s (160 k-points, spin-polarised, light settings) to 13 s (360 k-points) on 16 vCPUs (AMD EPYC), summing to 37 s.", "r²SCAN relaxation (13 atoms, 160 k-points, 6 steps): 18 s on 16 vCPUs (AMD EPYC).", "r²SCAN single point with band energies (13 atoms, 180 k-points, bands at 145 k-points): 54 s on 16 vCPUs (Intel Xeon).", "Together these used 33 vCPU-minutes."]}}